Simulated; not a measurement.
{"formula": "Mg5RhAu6", "space_group": "Immm", "property": "Mössbauer parameters", "of": {"nucleus": "197Au"}, "method": {"name": "r²SCAN", "program": "dft", "known_error": "Those of linear gold(I) were 11 to 38% too small, and those of square-planar gold(III) up to 1.9 mm/s off, most of all where the measured one is near zero."}, "notes": ["Spin–orbit coupling is left out, which can move the gradients at and beside Au. In our tests it moved some heavy elements' by next to nothing, and Bi's in Bi₂Se₃ by over half.", "The line was fitted to shifts from −1.47 to +2.45 mm/s, so one outside that range may be further off."], "structure": {"cell": {"a": 4.385, "b": 7.011, "c": 13.253}, "sites": [["Mg", "2a", 0, 0, 0], ["Mg", "4i", 0, 0, 0.3486], ["Mg", "4j", 0.5, 0, 0.1727], ["Rh", "2d", 0.5, 0, 0.5], ["Au", "4h", 0, 0.2682, 0.5], ["Au", "8l", 0, 0.2461, 0.1669]], "relaxed_in": "r²SCAN", "starting_structure": "a calculated one from the Alexandria database"}, "values": {"sites": {"Au1": {"isomer_shift_mm_per_s": null, "quadrupole_splitting_mm_per_s": 1.36, "Vzz_1e21_V_per_m2": 12.0, "asymmetry": 0.66, "Vzz_axis": "along c"}, "Au2": {"isomer_shift_mm_per_s": null, "quadrupole_splitting_mm_per_s": -1.7, "Vzz_1e21_V_per_m2": -15.5, "asymmetry": 0.47, "Vzz_axis": "along its bonds to Mg and Rh"}}}, "ground_state": {"method": "r²SCAN", "program": "dft", "energy_above_hull_meV_per_atom": 32, "magnetic_order": "none"}, "notes_on_the_results": {"notes": ["The parameters are for atoms at rest. Velocities are for the γ ray of 77.3 keV. The splitting has the sign of eQVzz, for the ground level's tabulated quadrupole moment Q of +547 mb (Stone, IAEA, INDC(NDS)-0833, 2021). A site's number counts its element's sites in the structure's order.", "At Au1 the isomer shift comes out as +3.34 mm/s.", "At Au2 the isomer shift comes out as +3.77 mm/s.", "By Löwdin's projections in the DFT code, Au1's d orbitals hold 9.81 electrons, and dxy + dx²−y² − (dxz + dyz)/2 − dz² is −0.01, with z along the axis of Vzz; Au2's d orbitals hold 9.82 electrons, and dxy + dx²−y² − (dxz + dyz)/2 − dz² is +0.01, with z along the axis of Vzz. These counts move charge from anions to cations, so they compare only between sites with like neighbours, and to about 0.03 electron. A positive imbalance makes Vzz more positive, but uneven p orbitals, which aren't counted, often outweigh it.", "The isomer shift is against a source in Pt, from the density at the nucleus by a straight line that is fitted to the measured shifts of 12 sites. It misses those by nearly a fifth of their range, so the shift isn't given as a value."]}, "run_times": {"this_property": ["r²SCAN single point with electric field gradients (12 atoms, 960 k-points): 2.5 min on 4 vCPUs (Intel Xeon).", "r²SCAN single point with electric field gradients on a coarser k-mesh as a check (12 atoms, 480 k-points): 23 s on 4 vCPUs (Intel Xeon).", "r²SCAN single point (12 atoms, 480 k-points): 18 s on 16 vCPUs (AMD EPYC).", "Together these used 16 vCPU-minutes."]}}